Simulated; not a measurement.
{"formula": "SrNi3In2", "space_group": "P6/mmm", "property": "electric field gradients and quadrupole couplings", "method": {"name": "r²SCAN", "program": "our DFT code", "known_error": "In our tests on 74 crystals, 83 quadrupole couplings of various elements lay typically 10% from the measured ones, and within 25% four times in five, though small ones can be far off."}, "notes": ["The gradients are for atoms at rest. Vzz is the tensor's principal value of largest size. A coupling is the size of eQVzz/h, for the isotope's tabulated quadrupole moment Q (Stone, IAEA, INDC(NDS)-0833, 2021).", "Spin–orbit coupling is left out, which can move the gradients at and beside In. In our tests it moved some heavy elements' by next to nothing, and Bi's in Bi₂Se₃ by over half.", "The gradient at Ni is less sure than the known error says. In our repeats of gradients over 0.3 × 10²¹ V/m² that passed our other checks, our DFT code's and VASP's sizes differed by over a quarter at 17 of 48 sites of Ni and 12 of 44 of Ir, against 4% of all others."], "caution": "Some of these results are doubtful; see the notes after them.", "structure": {"cell": {"a": 5.615, "c": 4.054}, "sites": [["Sr", "1a", 0, 0, 0], ["Ni", "3g", 0.5, 0, 0.5], ["In", "2c", "1/3", "2/3", 0]], "relaxed_in": "r²SCAN", "starting_structure": "a calculated one from the Alexandria database"}, "values": {"sites": {"Sr": {"Vzz_1e21_V_per_m2": 3.5, "asymmetry": 0.0, "isotope": "87Sr", "quadrupole_coupling_size_MHz": 25.8, "highest_NQR_line_MHz": 4.3}, "Ni": {"Vzz_1e21_V_per_m2": 0.13, "asymmetry": 0.02, "isotope": "61Ni", "quadrupole_coupling_size_MHz": 0.501, "highest_NQR_line_MHz": 0.25}, "In": {"Vzz_1e21_V_per_m2": -12.7, "asymmetry": 0.0, "Vzz_axis": "along c", "isotope": "115In", "quadrupole_coupling_size_MHz": 237, "highest_NQR_line_MHz": 39.5}}}, "ground_state": {"method": "r²SCAN", "program": "our DFT code", "energy_above_hull_meV_per_atom": 146, "magnetic_order": "none"}, "notes_on_the_results": {"notes": ["By Löwdin's projections, In's p orbital along the axis of Vzz holds 0.93 electrons, and the two across it 0.78 each on average. These counts move charge from anions to cations, so they compare only between sites with like neighbours, and to about 0.03 electron. In our tests an imbalance of under 0.2 electron followed the gradient poorly.", "At Sr and Ni, a coarser mesh of k-points may change the gradient by up to a quarter, or by 0.04 × 10²¹ V/m² where it is small."]}, "run_times": {"this_property": ["Our DFT code, r²SCAN single point with electric field gradients (6 atoms, 4,500 k-points): 14 s on 16 vCPUs (AMD EPYC).", "Our DFT code, r²SCAN single point with electric field gradients (6 atoms, 2,304 k-points): 29 s on 4 vCPUs (Intel Xeon).", "Our DFT code, r²SCAN single point (6 atoms, 972 k-points): 15 s on 4 vCPUs (AMD EPYC).", "Together these used 6.7 vCPU-minutes."]}}